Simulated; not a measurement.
{"formula": "Y2OI3", "space_group": "C2/m", "property": "electric field gradients and quadrupole couplings", "method": {"name": "r²SCAN+rVV10", "program": "dft", "known_error": "In our tests on 74 crystals, 83 quadrupole couplings of various elements lay typically 10% from the measured ones, and within 25% four times in five, though small ones can be far off."}, "notes": ["The gradients are for atoms at rest. Vzz is the tensor's principal value of largest size. A coupling is the size of eQVzz/h, for the isotope's tabulated quadrupole moment Q (Stone, IAEA, INDC(NDS)-0833, 2021). A site's number counts its element's sites in the structure's order.", "Spin–orbit coupling is left out, which can move the gradients at and beside I. In our tests it moved some heavy elements' by next to nothing, and Bi's in Bi₂Se₃ by over half."], "caution": "Some of these results are doubtful; see the notes after them.", "structure": {"cell": {"a": 18.897, "b": 4.033, "c": 10.915, "beta": 110.52}, "sites": [["Y", "4i", 0.0768, 0, 0.4668], ["Y", "4i", 0.4229, 0, 0.2556], ["O", "4i", 0.0466, 0, 0.6462], ["I", "4i", 0.1447, 0, 0.9682], ["I", "4i", 0.295, 0, 0.3677], ["I", "4i", 0.4175, 0, 0.7532]], "relaxed_in": "r²SCAN+rVV10", "starting_structure": "a calculated one from the Alexandria database"}, "values": {"sites": {"Y1": {"Vzz_1e21_V_per_m2": 5.15, "asymmetry": 0.35}, "Y2": {"Vzz_1e21_V_per_m2": -12.3, "asymmetry": 0.8}, "O": {"Vzz_1e21_V_per_m2": 1.05, "asymmetry": 0.98, "isotope": "17O", "quadrupole_coupling_size_MHz": 0.652, "highest_NQR_line_MHz": 0.173}, "I1": {"Vzz_1e21_V_per_m2": -5.17, "asymmetry": 0.22, "Vzz_axis": "along a", "isotope": "127I", "quadrupole_coupling_size_MHz": 86.0, "highest_NQR_line_MHz": 25.6}, "I2": {"Vzz_1e21_V_per_m2": 12.5, "asymmetry": 0.18, "Vzz_axis": "at 35° to its shortest bond (to Y)", "isotope": "127I", "quadrupole_coupling_size_MHz": 207, "highest_NQR_line_MHz": 61.8}, "I3": {"Vzz_1e21_V_per_m2": 11.2, "asymmetry": 0.15, "Vzz_axis": "at 37° to its shortest bond (to Y)", "isotope": "127I", "quadrupole_coupling_size_MHz": 187, "highest_NQR_line_MHz": 55.9}}}, "ground_state": {"method": "r²SCAN+rVV10", "program": "dft", "energy_above_hull_meV_per_atom": 42, "magnetic_order": "none"}, "notes_on_the_results": {"notes": ["By Löwdin's projections, I1's p orbital along the axis of Vzz holds 1.85 electrons, and the two across it 1.78 each on average; I2's p orbital along the axis of Vzz holds 1.71 electrons, and the two across it 1.79 each on average; I3's p orbital along the axis of Vzz holds 1.70 electrons, and the two across it 1.78 each on average. These counts move charge from anions to cations, so they compare only between sites with like neighbours, and to about 0.03 electron. In our tests an imbalance of under 0.2 electron followed the gradient poorly.", "Where the asymmetry is near 1, Vzz's sign and axis say little.", "The remaining notes are on the crystal's structure and ground state.", "At its size, the gap in r²SCAN+rVV10 is typically 20 to 40% too narrow, by our tests, and can be under half the real one."]}, "run_times": {"this_property": ["r²SCAN+rVV10 single point with electric field gradients (12 atoms, 108 k-points): 38 s on 16 vCPUs (Intel Xeon).", "r²SCAN+rVV10 single point (12 atoms, 108 k-points): 50 s on 16 vCPUs (Intel Xeon).", "Together these used 23 vCPU-minutes."]}}